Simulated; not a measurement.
{"series": "one dangling bond's passivants (at H132, a dangling bond on Si, backed by three Si (a centre of the Pb family)) in a stack of SiO₂ on Si(001) (model 2), by the passivant", "what_changes": "the passivant", "about": "These values are gathered from the members' own records, and the series may have further members that aren't given here. A pair of members is compared in the methods that have both. The methods disagree on it if two put it in opposite orders, each by more than any stated margin, and it's otherwise too close to tell if one is within that margin. Signs are counted likewise. A percentage is null where the mean size is within the margin. Agreement between methods doesn't show that they're right.", "quantities": [{"quantity": "the binding energy against the free atoms or radicals, in eV, with the Fermi level at mid-gap in Si", "methods_and_checks": ["Plane-wave PAW DFT, with waves that fade out about a cutoff of 510 eV and end at 561, the one k-point (¼, ¼, ¼) and 0.01 eV of Gaussian smearing. The meta-GGA r²SCAN and the screened hybrid HSE06 each relaxed all the atoms, at a fixed lattice. The learned potential PET-MAD proposed the forms. Each defect is in its lowest held charge, and a group such as OH is whole unless a note says otherwise. A layer's band edges are calculated apart, in the same functional on a k-mesh, and lined up by the potential at its inner atoms. They are the bulk material's, and lack a thin layer's confinement, though a monolayer's are those of the lone sheet. A crystal's have r²SCAN's shift from spin–orbit coupling, which nothing else has, and a glass's lie in the tails of its bands. Against 10 measured activation energies of H₂'s reaction with dangling bonds and of the H's loss, with zero-point terms, HSE06 was 0.35 eV off on average (16% of their size). That missed our marks, but beat predicting no change between like cases. The others' mean misses were: HISS 0.36 eV (17%), r²SCAN 0.39 eV (18%). At the Si and Ge of a channel, its barriers counted from H₂ in the gas were on average 0.33 eV too low (21%), and its energies to free an H atom 0.48 eV too high (18%). Some of the measured barriers count from H₂ dissolved in the oxide, which could move that first error by 0.1 eV (6%) either way. Those are all in Si, SiGe, SiC or SiO₂, and no other material's, passivant's or step's energy was checked. r²SCAN's anharmonic X–H stretches were on average 2.6% from 12 measured ones, some of them on free surfaces. That failed our check, as it did no better between like cases than predicting no change. Against 10 measured levels of dangling bonds at Si and SiC under SiO₂, HSE06 was 0.58 eV off on average (28% of the gap). That failed our check, as it did no better between like cases than predicting no change. On Si its +1/0 levels were on average 0.31 eV too low (28%), and its 0/−1 levels 0.13 eV too high (12%). On SiC those of a C adatom over a second-layer C, which may not be the measured centre, were 2.01 eV too high (62%). Against 46 measured levels of main-group defects in bulk crystals, placed in the middle of such stacks' channels, HSE06 gave a value for 43, and was 0.13 eV off on average (7% of the gap). That missed our marks, but beat predicting no change between like cases. Against 24 measured levels of transition metals placed likewise, HSE06 was 0.18 eV off on average (13% of the gap). That passed our check. Against 9 measured levels in insulators, which are less surely assigned, HSE06 gave a value for 7, and was 0.54 eV off on average (8% of the insulator's calculated gap), mostly too low. That missed our marks, but beat predicting no change between like cases. Against 36 measured valence offsets at insulators, HSE06 was 0.73 eV off on average (36% of their size), mostly too low. That missed our marks, but beat predicting no change between like cases. HSE06's isotropic hyperfine couplings were a median of 22% from 9 measured ones. That missed our marks, but beat predicting no change between like cases. For SiO₂ on Si(001) (model 2), the HSE06 barrier for holes from Si into amorphous SiO₂, as a mean over its interfaces, is 0.73 eV (16%) under the median of 4 laboratories' measurements. For SiO₂ on Si(001) (model 2), the HSE06 barrier for electrons from the valence edge of Si into amorphous SiO₂, as a mean over its interfaces, is 0.51 eV (12%) under the median of 2 laboratories' measurements. "], "members": [{"member": "F", "note": "The stack was built round an H atom at this site, so a larger passivant may have less room than one that was there as the insulator grew.", "HSE06": 5.45, "HISS": 5.56, "r²SCAN": 5.59}, {"member": "H", "HSE06": 3.34, "HISS": 3.41, "r²SCAN": 3.36}], "agreement": {"margin": 0.05, "all methods": {"on_each_member's_sign": {"agree": 2, "disagree": 0}, "on_each_pair's_order": {"agree": 1, "disagree": 0}}, "HISS against HSE06": {"on_each_member's_sign": {"agree": 2, "disagree": 0}, "on_each_pair's_order": {"agree": 1, "disagree": 0}, "mean_difference": 0.09, "mean_absolute_difference_as_percent_of_the_mean_size": 2.0, "mean_absolute_difference_in_changes_between_members_as_percent_of_their_mean_size": 1.9}, "r²SCAN against HSE06": {"on_each_member's_sign": {"agree": 2, "disagree": 0}, "on_each_pair's_order": {"agree": 1, "disagree": 0}, "mean_difference": 0.08, "mean_absolute_difference_as_percent_of_the_mean_size": 1.8, "mean_absolute_difference_in_changes_between_members_as_percent_of_their_mean_size": 5.7}}}, {"quantity": "the energy that passivation takes up, in eV, with atoms exchanged with their elements and the Fermi level at mid-gap in Si", "methods_and_checks": ["Plane-wave PAW DFT, with waves that fade out about a cutoff of 510 eV and end at 561, the one k-point (¼, ¼, ¼) and 0.01 eV of Gaussian smearing. The meta-GGA r²SCAN and the screened hybrid HSE06 each relaxed all the atoms, at a fixed lattice. The learned potential PET-MAD proposed the forms. Each defect is in its lowest held charge, and a group such as OH is whole unless a note says otherwise. A layer's band edges are calculated apart, in the same functional on a k-mesh, and lined up by the potential at its inner atoms. They are the bulk material's, and lack a thin layer's confinement, though a monolayer's are those of the lone sheet. A crystal's have r²SCAN's shift from spin–orbit coupling, which nothing else has, and a glass's lie in the tails of its bands. Against 10 measured activation energies of H₂'s reaction with dangling bonds and of the H's loss, with zero-point terms, HSE06 was 0.35 eV off on average (16% of their size). That missed our marks, but beat predicting no change between like cases. The others' mean misses were: HISS 0.36 eV (17%), r²SCAN 0.39 eV (18%). At the Si and Ge of a channel, its barriers counted from H₂ in the gas were on average 0.33 eV too low (21%), and its energies to free an H atom 0.48 eV too high (18%). Some of the measured barriers count from H₂ dissolved in the oxide, which could move that first error by 0.1 eV (6%) either way. Those are all in Si, SiGe, SiC or SiO₂, and no other material's, passivant's or step's energy was checked. r²SCAN's anharmonic X–H stretches were on average 2.6% from 12 measured ones, some of them on free surfaces. That failed our check, as it did no better between like cases than predicting no change. Against 10 measured levels of dangling bonds at Si and SiC under SiO₂, HSE06 was 0.58 eV off on average (28% of the gap). That failed our check, as it did no better between like cases than predicting no change. On Si its +1/0 levels were on average 0.31 eV too low (28%), and its 0/−1 levels 0.13 eV too high (12%). On SiC those of a C adatom over a second-layer C, which may not be the measured centre, were 2.01 eV too high (62%). Against 46 measured levels of main-group defects in bulk crystals, placed in the middle of such stacks' channels, HSE06 gave a value for 43, and was 0.13 eV off on average (7% of the gap). That missed our marks, but beat predicting no change between like cases. Against 24 measured levels of transition metals placed likewise, HSE06 was 0.18 eV off on average (13% of the gap). That passed our check. Against 9 measured levels in insulators, which are less surely assigned, HSE06 gave a value for 7, and was 0.54 eV off on average (8% of the insulator's calculated gap), mostly too low. That missed our marks, but beat predicting no change between like cases. Against 36 measured valence offsets at insulators, HSE06 was 0.73 eV off on average (36% of their size), mostly too low. That missed our marks, but beat predicting no change between like cases. HSE06's isotropic hyperfine couplings were a median of 22% from 9 measured ones. That missed our marks, but beat predicting no change between like cases. For SiO₂ on Si(001) (model 2), the HSE06 barrier for holes from Si into amorphous SiO₂, as a mean over its interfaces, is 0.73 eV (16%) under the median of 4 laboratories' measurements. For SiO₂ on Si(001) (model 2), the HSE06 barrier for electrons from the valence edge of Si into amorphous SiO₂, as a mean over its interfaces, is 0.51 eV (12%) under the median of 2 laboratories' measurements. "], "members": [{"member": "F", "note": "The stack was built round an H atom at this site, so a larger passivant may have less room than one that was there as the insulator grew.", "HSE06": -4.67, "HISS": -4.91, "r²SCAN": -4.74}, {"member": "H", "HSE06": -1.08, "HISS": -1.15, "r²SCAN": -1.02}], "agreement": {"margin": 0.05, "all methods": {"on_each_member's_sign": {"agree": 2, "disagree": 0}, "on_each_pair's_order": {"agree": 1, "disagree": 0}}, "HISS against HSE06": {"on_each_member's_sign": {"agree": 2, "disagree": 0}, "on_each_pair's_order": {"agree": 1, "disagree": 0}, "mean_difference": -0.155, "mean_absolute_difference_as_percent_of_the_mean_size": 5.4, "mean_absolute_difference_in_changes_between_members_as_percent_of_their_mean_size": 4.7}, "r²SCAN against HSE06": {"on_each_member's_sign": {"agree": 2, "disagree": 0}, "on_each_pair's_order": {"agree": 1, "disagree": 0}, "mean_difference": -0.005, "mean_absolute_difference_as_percent_of_the_mean_size": 2.3, "mean_absolute_difference_in_changes_between_members_as_percent_of_their_mean_size": 3.6}}}]}